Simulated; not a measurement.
{"formula": "Ca3Ni4Ge2", "space_group": "C2/m", "property": "plasma frequency and Fermi velocity", "method": {"name": "r²SCAN", "program": "The DFT code and BoltzTraP2 26.3.1", "known_error": "In our tests on 28 metals, its plasma frequencies missed the measured ones by 13% in the median and were mostly too high, most of all in the magnets Fe and FeSn, at 1.7 and 2.6 times the measured."}, "notes": ["BoltzTraP2 interpolated the bands from 988 irreducible k-points. The sums over the Fermi surface are at 300 K, without spin–orbit coupling. The plasma frequency is Drude's, unscreened. All electrons are taken to have one mean free path λ, which isn't calculated. Correlations that make electrons heavier are left out."], "values": {"plasma_frequency_eV": 3.73, "rms_fermi_velocity_1e5_m_per_s": 4.37, "resistivity_times_mean_free_path_1e-16_ohm_m2": 18.1, "lowest_plasma_frequency_eV": 1.32, "highest_plasma_frequency_eV": 5.71, "resistivity_times_mean_free_path_along_best_axis_1e-16_ohm_m2": 8.99, "resistivity_times_mean_free_path_along_worst_axis_1e-16_ohm_m2": 80.7}, "structure": {"cell": {"a": 10.197, "b": 4.077, "c": 8.093, "beta": 103.13}, "sites": [["Ca", "2a", 0, 0, 0], ["Ca", "4i", 0.3799, 0, 0.6163], ["Ni", "4i", 0.0931, 0, 0.6408], ["Ni", "4i", 0.2594, 0, 0.9167], ["Ge", "4i", 0.3176, 0, 0.22]], "relaxed_in": "r²SCAN", "starting_structure": "a calculated one from the Alexandria database"}, "ground_state": {"method": "r²SCAN", "program": "dft", "energy_above_hull_meV_per_atom": 18, "magnetic_order": "none"}, "notes_on_the_results": {"notes": ["The plasma frequency is 5.71 eV along b, 2.69 at 14° from the normal to the ab plane and 1.32 at 14° from a, with a root mean square of 3.73. On their own k-mesh, these sums have 0.51 states per eV and atom at the Fermi level.", "The resistivity times λ is 8.99 × 10⁻¹⁶ Ω m² along b, 23.7 at 14° from the normal to the ab plane and 80.7 at 14° from a, with a harmonic mean of 18.1."]}, "run_times": {"this_property": ["r²SCAN single point with band energies, 5 runs (9 atoms, 300 k-points): from 12 s (bands at 134 k-points) to 25 s (bands at 349 k-points) on 16 vCPUs (AMD EPYC), summing to 94 s.", "BoltzTraP2, band interpolation and Boltzmann transport, 3 runs (9 atoms, 5 bands): from 3 s (134 irreducible k-points) to 6 s (988 irreducible k-points) on 4 vCPUs (Intel Xeon), summing to 13 s.", "Together these used 26 vCPU-minutes."]}}